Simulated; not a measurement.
{"formula": "Ca2MgO3", "space_group": "P-3m1", "property": "point defect", "of": {"defect": "N on O's site", "site": ["O", "2d", "1/3", "2/3", 0.8536]}, "method": {"name": "HSE06 supercell at one k-point, with the atoms held where r²SCAN left them after a search in PBEsol, and corrected for its size, with a higher spin's energy counted from its closed shell's by a second code", "program": "VASP 6.6.1, with our DFT code for the band gap and the permittivities, our DFT code for the energy of a higher spin against its closed shell, and pydefect 0.10.1 for the correction", "known_error": "Only two deep acceptors' levels were checked, which were 0.06 and 0.13 eV deeper than measured. None of those checks against measurement had a state whose energy was counted from its closed shell's by a second code, as one is here."}, "notes": ["The remaining notes are on the crystal's structure and ground state.", "The gap in r²SCAN is typically 20 to 30% too narrow, by our tests."], "caution": "Some of these results are doubtful; see the notes after them.", "structure": {"cell": {"a": 3.257, "c": 7.999}, "sites": [["Ca", "2d", "1/3", "2/3", 0.323], ["Mg", "1a", 0, 0, 0], ["O", "1b", 0, 0, 0.5], ["O", "2d", "1/3", "2/3", 0.8536]], "relaxed_in": "r²SCAN", "starting_structure": "a calculated one from the Open Quantum Materials Database"}, "values": {"host_band_gap_eV": 5.73, "stable_charges": null, "transition_levels": [{"charges": "+3/+2", "above_valence_band_eV": null, "below_conduction_band_eV": null}, {"charges": "+2/0", "above_valence_band_eV": null, "below_conduction_band_eV": null}, {"charges": "0/-1", "above_valence_band_eV": 2.44, "below_conduction_band_eV": 3.29}]}, "ground_state": {"method": "r²SCAN", "program": "our DFT code", "energy_above_hull_meV_per_atom": 80, "magnetic_order": "none"}, "notes_on_the_results": {"notes": ["Charges from +3 to −1 were calculated, in a supercell of 54 atoms whose images lie 9.8 Å apart. There, at one mean-value k-point, away from Γ, VASP relaxed 23 defect structures with PBEsol, and then, with r²SCAN, the best at each charge that the defect held. A relaxation stops, often at its first step in the second functional, once it is predicted to gain under 4 meV more in the first or 8 meV in the second, and that gain is counted. One that runs out of steps may have up to 50 meV left. The size correction (after Kumagai and Oba) uses a static permittivity of 13.2 to 13.9 by axis. Of two sites it is on the one that is lowest at a charge of −1, by 0.26 eV in PBEsol. Its other charges were started only there, and on another site its levels may differ.", "VASP then ran HSE06 on five of the defect's structures and on the perfect cell, with the atoms held. Those are the states that were stable in r²SCAN or might become so, and the hybrid hasn't tested any other charge. The valence-band top is the perfect cell's highest level, moved by r²SCAN's step from its k-point to the true top, and the gap of 5.7 eV is HSE06's by our DFT code.", "A charge between +2 and 0 may be stable too. (0/−1) lies 2.44 eV above the valence-band top and 3.29 eV below the conduction-band bottom.", "At a charge of −1, it has 3 Mg at 2.15 Å and 3 Ca at 2.31 Å, where O had 3 Mg at 2.22 Å and 3 Ca at 2.35 Å. At a charge of 0, with one unpaired electron and 80% of the atoms' spin on one N, it has 3 Mg at 2.24 Å and 3 Ca at 2.41 Å, where O had 3 Mg at 2.22 Å and 3 Ca at 2.35 Å. At a charge of +2, with one unpaired electron and 66% of the atoms' spin on one N, it has 1 O at 1.42 Å, 2 Mg at 2.16 Å and 1 Ca at 2.46 Å, where O had 3 Mg at 2.22 Å and 3 Ca at 2.35 Å (of which 2 Ca are now 2.83 Å away and 1 Mg is now 2.56 Å away), and lies 0.6 Å off the site, and one O atom has moved 1.0 Å towards the defect's site. At a charge of +3, with two unpaired electrons and 80% of the atoms' spin on one N and one O, it has 1 O at 1.29 Å and 2 Mg at 2.11 Å, where O had 3 Mg at 2.22 Å and 3 Ca at 2.35 Å (of which 3 Ca are now 2.74 to 3.81 Å away and 1 Mg is now 3.20 Å away), and lies 1.6 Å off the site.", "Where a closed shell's last filled and first empty orbitals lay close in energy and were at least partly localised, our DFT code relaxed it in r²SCAN both without spin and as a triplet. For the charge of +3, where they lay 0.57 eV apart, the triplet was then relaxed in VASP too, and there it lies 0.47 eV lower than the closed shell, and so takes its place. Our DFT code then ran HSE06 on both spins, each held at its own structure in r²SCAN. The higher spin's energy is VASP's for the closed shell plus our DFT code's difference, and its atoms' spins are our DFT code's, by Hirshfeld's partition. In HSE06 the triplet at +3 is 0.50 eV lower than the closed shell, and takes its place. No state with opposed spins and no net moment was sought.", "Each charge's spin was chosen at a k-point that splits degenerate levels, and in PBEsol unless another came close there or a triplet was run as above, so a higher one may be the true one. Only the nearest neighbours are listed, so longer bonds may be left out.", "HSE06 often makes so wide a gap too narrow, by a few tenths of an eV or, in the widest, by over 2 eV, so levels may lie further from one edge or both than is given, and one just inside the true gap may be missed.", "With two or more holes, this defect may have a lower structure than the search found, since the atoms around it can then bond or move in more ways than were tried. So the values that this is likeliest to change aren't given, and the others are for the structures that were found."]}, "run_times": {"this_property": ["Our DFT code, r²SCAN single point (6 atoms, 144 k-points): 2 s on 4 vCPUs (Intel Xeon 6975P-C).", "Our DFT code, HSE06 single point with band energies (6 atoms, 72 k-points, bands at 1 k-point): 7 s on 16 vCPUs (AMD EPYC).", "Our DFT code, r²SCAN single point with band energies (6 atoms, 243 k-points, bands at 4 k-points): 4 s on 4 vCPUs (Intel Xeon 6975P-C).", "Our DFT code, r²SCAN DFPT Γ-point phonons, permittivity and Born charges with their ground state (6 atoms, 144 k-points, further k-points of its own for the field's response): 19 s on 4 vCPUs (AMD EPYC).", "pydefect, finite-size charge corrections, 31 runs: 2 to 4 s each on 4 vCPUs, summing to 72 s.", "Our DFT code, r²SCAN relaxation of a supercell's atoms, to compare its spins, 2 runs (54 atoms, 1 k-point): 26 s (2 steps) and 71 s (spin-polarised, 3 steps) on 4 vCPUs (Intel Xeon).", "Our DFT code, HSE06 single point of a supercell, to compare its spins, 2 runs (54 atoms, 1 k-point): 3.6 min and 5.8 min (spin-polarised) on 4 vCPUs (Intel Xeon).", "Its runs, timed or not, include those on the perfect crystal, and the semilocal search for the defect's structures."]}}